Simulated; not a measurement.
{"material": "amorphous Bi₅₀Ta₅₀ oxide", "nominal_atomic_percent": {"Bi": 16.67, "O": 66.67, "Ta": 16.67}, "how_its_cells_were_made": "The learned potential PET-MAD-S 1.6 cooled 6 melts of about 102 atoms (starting temperature 4300 to 4500 K) at 96 to 99 K/ps, with its pressure corrected to DFT's, to 45% of their starting temperature, and then to 300 K in a few ps. VASP, in r²SCAN+rVV10 without spin, then relaxed each glass's atoms and volume at 0 K. Springs kept the hot anions from pairing. So fast a quench leaves more disorder than a real glass has, and the composition may really crystallise or unmix.", "cell": "Number 6 of 6. One cell's values scatter about the glass's.", "atoms_in_the_cell": {"Bi": 17, "O": 68, "Ta": 17}, "structure": {"method": "A learned potential's quench, last relaxed in r²SCAN+rVV10 by our DFT code.", "cubic_cell_side_angstrom": 11.489, "positions_angstrom": {"Bi": [[11.16, 3.91, 0.97], [10.61, 10.48, 0.07], [8.71, 6.51, 5.18], [5.71, 10.97, 11.46], [4.31, 3.72, 8.52], [11.48, 0.77, 3.34], [2.64, 9.89, 4.67], [4.41, 7.41, 10.91], [5.75, 0.44, 3.53], [1.78, 1.34, 11.38], [2.12, 6.76, 7.82], [7.83, 3.24, 9.59], [8.99, 2.33, 5.94], [0.03, 8.2, 2.7], [7.79, 9.5, 8.32], [8.3, 6.84, 0.62], [0.3, 3.01, 8.42]], "O": [[10.04, 7.72, 10.12], [2.21, 6.7, 10.21], [0.7, 8.92, 9.29], [6.17, 7.54, 9.79], [6.96, 1.52, 11.45], [3.72, 8.87, 9.42], [4.57, 9.19, 0.81], [11.2, 5.93, 0.31], [6.23, 1.79, 5.47], [7.56, 11.02, 4.28], [0.38, 0.04, 10.01], [0.85, 3.13, 10.85], [8.67, 8.98, 6.48], [4.15, 3.72, 1.75], [4.57, 7.12, 3.31], [6.92, 6.41, 6.3], [8.87, 0.07, 11.17], [0.39, 9.61, 6.4], [8.63, 5.63, 2.39], [4.71, 0.95, 1.13], [2.42, 10.8, 7.95], [4.55, 9.85, 3.55], [9.13, 8.64, 1.57], [1.41, 4.62, 7.26], [10.09, 10.57, 7.95], [5.16, 11.16, 8.68], [0.63, 10.28, 3.15], [9.37, 11.43, 2.23], [10.89, 3.27, 6.14], [2.37, 2.21, 8.57], [7.05, 1.93, 2.39], [3.9, 2.21, 3.97], [1.86, 6.25, 5.45], [6.01, 2.27, 8.35], [1.85, 0.77, 5.19], [6.98, 4.08, 1.09], [1.73, 2.3, 1.95], [9.82, 9.25, 4.2], [9.27, 4.91, 9.67], [9.38, 2.69, 2.56], [5.9, 8.75, 7.48], [0.57, 0.93, 7.46], [8.59, 4.32, 4.74], [10.17, 0.35, 5.26], [11.0, 5.91, 4.26], [4.91, 3.17, 10.66], [6.53, 4.92, 8.92], [10.12, 5.95, 6.8], [2.07, 8.08, 3.48], [6.23, 4.01, 3.82], [3.75, 4.7, 4.46], [0.16, 6.18, 8.95], [6.33, 7.33, 1.17], [7.14, 8.42, 3.5], [0.79, 8.47, 0.67], [7.42, 11.46, 7.16], [4.26, 11.29, 6.34], [4.25, 6.31, 8.14], [8.12, 7.25, 8.35], [3.96, 2.31, 6.64], [2.18, 5.37, 2.47], [6.7, 10.36, 1.84], [9.04, 2.62, 8.0], [1.27, 3.68, 4.31], [9.5, 2.75, 0.02], [0.05, 0.69, 1.01], [5.4, 4.42, 6.66], [3.3, 8.67, 6.42]], "Ta": [[2.5, 1.0, 6.9], [0.48, 7.29, 10.68], [8.38, 9.86, 3.06], [7.93, 3.94, 2.91], [8.59, 1.43, 1.03], [0.34, 4.84, 5.5], [5.07, 3.42, 5.18], [5.54, 8.53, 2.48], [10.13, 10.12, 6.0], [9.76, 6.36, 8.7], [2.76, 3.41, 3.05], [5.53, 2.82, 0.83], [6.18, 6.52, 8.02], [2.9, 6.36, 3.84], [5.81, 0.82, 7.2], [4.23, 9.62, 7.82], [0.5, 10.53, 8.38]]}}, "density": {"method": "The volume that VASP's r²SCAN+rVV10 gave after the learned potential's quench.", "known_error": "It was 4% from the measured density (root mean square) in 45 oxide glasses and dense films.", "g_per_cm3": 8.45}, "thermal_conductivity": {"method": "Calculated by the harmonic theory of Allen and Feldman, in r²SCAN+rVV10 without spin, by our plane-wave PAW DFT code. That relaxed the cell's atoms again at its volume, to 0.003 eV/Å, and found its force constants by perturbation theory, at 500 eV and Γ. They were interpolated to 4×4×4 wavevectors, with the long-ranged forces of the Born charges. A mode's diffusivity sums its couplings to the others by the heat flux, and we gave that sum's delta function a Gaussian's standard deviation of 0.92 meV, which is four spacings of the lower half of the modes. The modes have Bose–Einstein statistics, and the structure is frozen at every temperature. Anharmonicity, the long free paths of sound waves, any electrons' heat and a film's interfaces are left out.", "known_error": "It usually reads low, and it failed its check on films. For about 55 bulk oxide glasses at room temperature, it gave a median 0.8 of the measured value, and 0.65 to 1.1 for eight in ten. About a quarter of those were measured as diffusivities, which we multiplied by our own heat capacities. For 19 oxide and nitride films the median was 0.8 too, but that range was 0.5 to 1.6, and it predicted the changes between one laboratory's films no better than assuming none. In–Zn and In–Ga–Zn oxides read 0.45 to 0.75, and no oxide of Hf or Zr could be checked. Other temperatures are nearly unchecked, and the cold values can be much lower still, as Si₃N₄'s was at 100 K.", "cautions": ["Some of these results are doubtful; see the notes after them."], "at_300_k_w_per_m_k": 0.592, "along_x_y_and_z_at_300_k_w_per_m_k": [0.626, 0.596, 0.553], "by_temperature_w_per_m_k": {"100 K": 0.315, "150 K": 0.416, "200 K": 0.494, "250 K": 0.551, "300 K": 0.592, "400 K": 0.645, "500 K": 0.675, "600 K": 0.692}, "notes_on_the_results": {"cautions": ["In this cell, some interpolated modes away from Γ are imaginary, and are left out."]}}, "dielectric_response": {"method": "Perturbation theory in r²SCAN+rVV10 by our DFT code, on a shifted 2×2×2 mesh, with the ions' part from the harmonic modes at Γ. One soft mode can dominate that part in a cell.", "known_error": "These weren't themselves checked against measurements. In 356 oxide cells both constants were a median 2% above those of a method in VASP, whose static constant erred by about 25% against measured oxides. That one was 1.6 to 1.8 times too high for five of nine films with much La or Zr, and only 0.4 to 0.6 of the four highest measured constants, those of Nb₂O₅, SrTa₂O₆, LaLuO₃ and a bismuth borate.", "electronic_dielectric_constant": 4.89, "static_dielectric_constant": 35.2, "mean_born_charges_e": {"Bi": 4.4, "O": -2.61, "Ta": 6.03}}, "run_times": ["r²SCAN+rVV10 relaxation, perturbation theory with a field and Allen–Feldman sums in our DFT code (102 atoms): 809 s on 16 vCPUs (AMD EPYC)."]}